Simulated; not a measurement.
{"formula": "Ca5(AsO4)3(O2)", "space_group": "P6_3/m", "property": "magnetic moments under pressure", "method": {"name": "r²SCAN, from cells of slightly less and more volume with the shape and atoms relaxed, at 0 K", "program": "dft", "known_error": "In our tests of r²SCAN on three strongly magnetic metals, the net moment's fall with pressure was within 12% of the measured one in two of them, but three times too small in YFe₂, and in 29 crystals whose d ln m/d ln V was 1 or more, another meta-GGA found no magnetic order in half, and typically differed by a factor of two in the rest."}, "notes": ["The remaining notes are on the crystal's structure and ground state.", "r²SCAN can give a metal moments that are too large, or that the real one lacks, and can choose the wrong order."], "caution": "Some of these results are doubtful; see the notes after them.", "structure": {"cell": {"a": 9.819, "c": 6.92}, "sites": [["Ca", "4f", "1/3", "2/3", 0.0029], ["Ca", "6h", 0.2518, 0.0109, 0.25], ["As", "6h", 0.4043, 0.3753, 0.25], ["O", "4e", 0, 0, 0.0949], ["O", "6h", 0.1651, 0.6648, 0.25], ["O", "6h", 0.5294, 0.1334, 0.25], ["O", "12i", 0.0901, 0.3445, 0.5562]], "relaxed_in": "r²SCAN", "starting_structure": "a calculated one from the Alexandria database"}, "values": {"log_moment_slope_with_log_volume": null, "hydrostatic_bulk_modulus_GPa": 67.7}, "ground_state": {"method": "r²SCAN", "program": "dft", "energy_above_hull_meV_per_atom": 0, "magnetic_order": "ferromagnetic", "kind_of_order_is_decided_in_this_method": false}, "notes_on_the_results": {"notes": ["With 2% less and more volume (steps of 0.02 in ln V), and the shape and atoms relaxed, in the same magnetic order, the pressure changes by +1.43 and −1.28 GPa, which is a bulk modulus of 67.7 GPa. Each 1% of volume changes a by 0.51% and c by −0.01%.", "The moments are too weak for a slope, at 0.048 μB per atom. From the squeezed cell to the stretched one, the integral of the spin density's size is 0.048, 0.048 and 0.048 μB per atom.", "Its elastic constants didn't settle whether the structure is mechanically stable, and these results are for it with its symmetry kept.", "The remaining notes are on the crystal's structure and ground state.", "The magnetic order is undecided, since the lowest states are too close to rank with confidence.", "The crystal's O₂ or O₃ groups have unpaired electrons, which r²SCAN spreads into a band. The superoxides of K, Rb and Cs are really insulators (Kováčik et al., 2012, arXiv:1206.1423), and this crystal may well be one too."]}, "run_times": {"this_property": ["r²SCAN relaxation in a fixed cell, 5 runs (44 atoms, 175 k-points, spin-polarised): from 37 s (3 steps) to 2.9 min (6 steps) on 16 vCPUs, summing to 9.2 min."]}}